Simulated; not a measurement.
{"formula": "MgAu2Ga3", "space_group": "Immm", "property": "plasma frequency and Fermi velocity", "method": {"name": "r²SCAN", "program": "The DFT code and BoltzTraP2 26.3.1", "known_error": "In our tests on 28 metals, its plasma frequencies missed the measured ones by 13% in the median and were mostly too high, most of all in the magnets Fe and FeSn, at 1.7 and 2.6 times the measured."}, "notes": ["BoltzTraP2 interpolated the bands from 1151 irreducible k-points. The sums over the Fermi surface are at 300 K, without spin–orbit coupling. The plasma frequency is Drude's, unscreened. All electrons are taken to have one mean free path λ, which isn't calculated. Correlations that make electrons heavier are left out."], "structure": {"cell": {"a": 3.982, "b": 8.375, "c": 13.082}, "sites": [["Mg", "4i", 0, 0, 0.3818], ["Au", "4g", 0, 0.331, 0], ["Au", "4j", 0.5, 0, 0.2205], ["Ga", "4h", 0, 0.356, 0.5], ["Ga", "8l", 0, 0.2056, 0.181]], "relaxed_in": "r²SCAN", "starting_structure": "a calculated one from the Alexandria database"}, "values": {"plasma_frequency_eV": 5.25, "rms_fermi_velocity_1e5_m_per_s": 8.72, "resistivity_times_mean_free_path_1e-16_ohm_m2": 16.5, "lowest_plasma_frequency_eV": 4.16, "highest_plasma_frequency_eV": 6.54, "resistivity_times_mean_free_path_along_best_axis_1e-16_ohm_m2": 11.3, "resistivity_times_mean_free_path_along_worst_axis_1e-16_ohm_m2": 24.8}, "ground_state": {"method": "r²SCAN", "program": "dft", "energy_above_hull_meV_per_atom": 47, "magnetic_order": "none"}, "notes_on_the_results": {"notes": ["The plasma frequency is 6.54 eV along a, 4.75 along c and 4.16 along b, with a root mean square of 5.25. On their own k-mesh, these sums have 0.25 states per eV and atom at the Fermi level.", "The resistivity times λ is 11.3 × 10⁻¹⁶ Ω m² along a, 18.9 along c and 24.8 along b, with a harmonic mean of 16.5."]}, "run_times": {"this_property": ["r²SCAN single point with band energies, 7 runs (12 atoms, 225 k-points): from 9 s (bands at 76 k-points) to 46 s (bands at 1,151 k-points) on 16 vCPUs (AMD EPYC), summing to 3.0 min.", "BoltzTraP2, band interpolation and Boltzmann transport, 4 runs (12 atoms, 8 bands): from 9 s (76 irreducible k-points) to 18 s (1,151 irreducible k-points) on 4 vCPUs (Intel Xeon), summing to 49 s.", "Together these used 51 vCPU-minutes."]}}